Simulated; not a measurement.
{"what": "the B 1s XPS line, atom by atom", "series": ["the B 1s line in this stack, by the atom's bonds and depth, with typical atoms of the commonest and the most unlike bondings"], "stack": "h-BN on monolayer WSe₂", "model": "The clean cell has 216 atoms and is 13.2 × 11.4 Å in the plane. It repeats 6 Å of monolayer WSe₂ and 10 Å of h-BN, with no vacuum. The periodic stack alternates unstrained monolayer WSe₂ with three layers of h-BN, which are turned to fit its cell and compressed by about 0.4%. No bond crosses the van der Waals gaps. Its atoms and its period were relaxed in r²SCAN+rVV10, from one relative shift of the layers.", "method": "XPS binding energies by ΔSCF in VASP 6.6.1, with plane waves to 420 eV and PAW potentials, in the screened hybrid HSE06, the meta-GGA r²SCAN and the GGA PBEsol, each self-consistent. A binding energy is the total energy with one core electron taken from one atom, less the ground state's, with the atoms held. The valence electrons relax about the hole. The hole is spherical and has no spin, and the other core electrons are frozen, so there are no multiplets, spin–orbit splittings, satellites or widths. The structures were relaxed beforehand in our DFT code's HSE06 with D3(BJ). The runs have the one k-point (¼, ¼, ¼). The electron leaves the cell, and the hole's periodic images are removed by this study's own solution of Komsa and Pasquarello's model, with the layers' calculated optical permittivities. That leaves a lone hole at its nearest interface, with the thick layer on each side going on for ever, and with any layer of under 8.5 Å between them as it is. No layer has free carriers. That model has 0.5 Å of vacuum on each side of the monolayer, which best fitted the calculated potential about holes in such stacks. The PAW files are B_GW, N, Se_GW and W_sv_GW. VASP's warning from BRMIX comes once, as a charged cell's run starts from neutral atoms' densities, and is harmless there. Where mixing didn't settle, a run went on by direct minimisation, and any error from FEXCP is that first try's.", "known_errors": "Against measurements, this study's HSE06 values (r²SCAN's at metals) were off on average by 0.32 eV (28.4%) in 55 shifts of atoms at interfaces or defects (with the right sign in 50 of the 51 of 0.3 eV or more), 0.33 eV (12.1%) in 16 shifts between layers (with the right sign in 16 of the 16 of 0.3 eV or more) and 0.42 eV (42% of a typical shift of 1 eV) in 38 lines counted from another element's or from a metal's Fermi level. Our marks are 25% with nine right signs in ten for each of the first two groups, and 0.5 eV for the third. By those, the first misses. Without GeO₂'s values, whose miss led us to change Ge's PAW file, the first group was 0.29 eV (26.6%) off, and the first misses. 49 more measured values have no calculated one. A measured peak's assignment to a bonding is itself often inferred, and some were measured on another shell, as Ga's and Ge's 3d. As a test of the frozen core, HSE06's shifts between gas molecules were set against all-electron ΔSCF in PySCF: B 1s was, in one shift, 0.33 eV (7%) too large. In r²SCAN, a cell of twice the area moved six shifts in three clean stacks by up to 0.04 eV (4% of a shift of 1 eV), and a 4 × 4 mesh of k-points by up to 0.01. A shift between two layers includes this model's interface dipole. Its error can only be judged from the band offsets, which have the functional's own error too.", "conventions": "A shift is positive where the binding energy is higher, and counts from a layer's mean line in the clean stack: B 1s from that of the h-BN. A mean line is that of the layer's regular inner atoms, with their mean initial state and the mean screening of up to three of them. A shift's initial-state part is that of the core's Kohn–Sham level in the ground state, and its final-state part is the rest, which comes from how the hole is screened. Each binding energy is calculated as a difference from the same line in a gas, and put on an absolute scale by the measured B 1s at 202.85 eV in BF₃ (as given in Beach, Lawrence Berkeley Laboratory report LBL-19459, 1985). A shift uses no measured value. The valence edge of monolayer WSe₂ is the lone sheet's, at the layer's middle in the clean stack, in each functional's own bands, and a crystal's includes spin–orbit coupling. Its distance from this cell's last filled level is our DFT code's, with r²SCAN's for PBEsol. A measurement from the Fermi level is higher by that level's height over the edge. An IAO charge is an atom's charge in our DFT code's intrinsic atomic orbitals, in HSE06, without the hole. Atoms keep their numbers in the clean stack. A depth counts from the plane that divides two layers, which an interface's own atoms can lie on either side of. Interface 1 is monolayer WSe₂ under h-BN. Interface 2 is monolayer WSe₂ over h-BN.", "mean_lines": [{"line": "B 1s", "layer": "h-BN", "inner_atoms": 28, "of_which_a_hole_counts_in_the_mean": 1, "shift_eV": "the zero", "B 1s binding energy from the valence edge of monolayer WSe₂, eV": {"HSE06": 189.78, "r²SCAN": 189.93, "PBEsol": 190.39}, "standard_deviation_of_their_initial_state_shifts_in_PBEsol_eV": 0.0, "slope_of_the_layer's_initial_state_shifts_along_z_in_PBEsol_eV_per_nm": 0.0, "part of the line that is screening by the other layers, in the continuum model, eV": -0.03}], "atoms_with_a_hole": [{"atom": "B94", "place": "1.8 Å into the h-BN from interface 1", "bonds_angstrom": {"N95": 1.44, "N119": 1.44, "N89": 1.44}, "bond_angles_degrees": [120, 120, 120], "iao_charge": 0.45, "B 1s shift, eV": {"HSE06": -0.08, "r²SCAN": -0.08, "PBEsol": -0.08}, "parts_of_PBEsol's_shift_eV": {"initial_state": 0.01, "final_state": -0.09}}, {"atom": "B84", "place": "5.1 Å into the h-BN from interface 1", "bonds_angstrom": {"N93": 1.44, "N63": 1.44, "N87": 1.44}, "bond_angles_degrees": [120, 120, 120], "iao_charge": 0.46, "B 1s shift, eV": {"HSE06": 0.0, "r²SCAN": 0.0, "PBEsol": 0.0}, "parts_of_PBEsol's_shift_eV": {"initial_state": 0.0, "final_state": 0.0}}], "agreement_of_the_functionals_on_those_shifts": {"margin": 0.1, "all methods": {"on_each_atom's_sign": {"agree": 0, "disagree": 0, "too_close_to_tell": 2}, "on_each_pair's_order": {"agree": 0, "disagree": 0, "too_close_to_tell": 1}}, "r²SCAN against HSE06": {"on_each_atom's_sign": {"agree": 0, "disagree": 0, "too_close_to_tell": 2}, "on_each_pair's_order": {"agree": 0, "disagree": 0, "too_close_to_tell": 1}, "mean_difference": 0.0, "mean_absolute_difference_as_percent_of_the_mean_size": null, "mean_absolute_difference_in_changes_between_atoms_as_percent_of_their_mean_size": null}, "PBEsol against HSE06": {"on_each_atom's_sign": {"agree": 0, "disagree": 0, "too_close_to_tell": 2}, "on_each_pair's_order": {"agree": 0, "disagree": 0, "too_close_to_tell": 1}, "mean_difference": 0.0, "mean_absolute_difference_as_percent_of_the_mean_size": null, "mean_absolute_difference_in_changes_between_atoms_as_percent_of_their_mean_size": null}}, "PBEsol's initial-state shifts of all the B atoms, with no hole": [{"layer": "h-BN", "bonded_to": "three N", "atoms": 84, "mean_eV": 0.0, "range_eV": [0.0, 0.02]}], "median minutes for one hole on 32 CPUs, with each functional starting from the last one's orbitals": {"PBEsol": 2.5, "r²SCAN": 2.7, "HSE06": 10.5}, "run_times": ["single points of the ground state in VASP, in PBEsol, then r²SCAN, then HSE06 (216 atoms): 1,305 s on 32 vCPUs (AMD EPYC).", "single points with a core hole in VASP, in PBEsol, then r²SCAN, then HSE06, 2 runs (216 atoms): 865 to 1,022 s each on 32 vCPUs (AMD EPYC)."]}